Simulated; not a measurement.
{"formula": "Tl3Cu2Br4Cl2", "space_group": "I4/mmm", "property": "band gap", "method": {"name": "HSE06, without phonons or spin–orbit coupling", "program": "dft", "known_error": "In our tests HSE06 left no gap in two magnets that are measured to have one of about 1 eV or more."}, "notes": ["The calculation keeps the crystal's symmetry, so it could miss a gap that needs orbitals or charges to order, or atoms to pair.", "The remaining notes are on the crystal's structure and ground state.", "r²SCAN binds monovalent Cu in halides too weakly against divalent Cu and the metal, by 0.3 to 0.5 eV for each Cu atom in our tests against measurement. So it makes the real CuCl, CuBr and CuI unstable, and halides with less Cu too stable.", "Without a U, r²SCAN+rVV10 can turn an insulating oxide or halide with moments into a metal.", "r²SCAN+rVV10 can give a metal moments that are too large, or that the real one lacks, and can choose the wrong order."], "caution": "Some of these results are doubtful; see the notes after them.", "structure": {"cell": {"a": 4.904, "c": 25.992}, "sites": [["Tl", "2a", 0, 0, 0], ["Tl", "4e", 0, 0, 0.1834], ["Cu", "4e", 0, 0, 0.3921], ["Br", "8g", 0, 0.5, 0.0872], ["Cl", "4e", 0, 0, 0.3013]], "relaxed_in": "r²SCAN+rVV10", "starting_structure": "a calculated one from the Alexandria database"}, "values": {"band_gap_eV": 0.0, "sizes_of_the_largest_moments_within_atomic_spheres_μB": {"Cu": 0.27}}, "ground_state": {"method": "r²SCAN+rVV10", "program": "dft", "energy_above_hull_meV_per_atom": 46, "band_gap_eV": 0.0, "band_gap_with_spin_orbit_eV": 0.0, "magnetic_order": "ferromagnetic", "kind_of_order_is_decided_in_this_method": false}, "notes_on_the_results": {"notes": ["It isn't counted as a half-metal in HSE06: the majority spin has a gap of 2.82 eV, but the Fermi level lies at or beyond its lower edge.", "HSE06's run for the gap ends with other moments than the ground state's: the net moment per formula unit goes from 0.27 to 0.87 μB."]}, "run_times": {"this_property": ["HSE06 single point with band energies (11 atoms, 64 k-points, bands at 5 k-points, spin-polarised): 92 s on 16 vCPUs (Intel Xeon).", "PBEsol+U single point (11 atoms, 9 k-points, spin-polarised): 6 s on 4 vCPUs (Intel Xeon).", "HSE06 single point (11 atoms, 64 k-points, spin-polarised): 33 s on 16 vCPUs (Intel Xeon).", "Together these used 34 vCPU-minutes."]}}